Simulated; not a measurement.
{"formula": "Gd2Co3Zn14", "space_group": "R-3m", "property": "orbital make-up of the electronic states", "method": {"name": "r²SCAN, with Löwdin's projections of the states", "program": "our DFT code", "known_error": "In our tests on 61 crystals, our DFT code and VASP agreed within 0.05 eV on a centre and 1 point on a share nine times in ten, but another choice of orbitals often changes a share by 10 to 60% of itself, and typically moves a centre by 0.1 eV, or by 0.3 for an early metal's d and 0.7 for a metal's p."}, "notes": ["Our DFT code projects the states on free atoms' orbitals, made orthogonal by Löwdin's method, and our own script averages over energy, so counts and shares are approximate.", "A shell's centre is the mean energy of the middle 80% of its filled states, over all its element's atoms, and its marks are the means around their 10% and 90% points. Its count includes its share of the bonds, so a formally empty shell has one too.", "In our tests against measurement (in arXiv:1505.05245 and arXiv:2007.11150), r²SCAN put the d states of Zn and Cd 1.6 to 3.2 eV too high.", "r²SCAN puts Gd's filled 4f states about 3 eV too high, and its empty ones too low.", "Energies are from the Fermi level, and states are counted down to −12 eV, or −17 for Gd 5d and Zn 3d. A shell may have gaps between its marks, so its centre is a mean and needn't be a level. Weight in a distant band can pull a mark far out, and the centre too.", "Densities of states are of both spins, and are converged to about 5%, except beside narrow peaks and in dips. Those at the Fermi level are averaged over about 0.1 eV, so beside a steep edge they take in its tail.", "The rest of the states lies in shells that aren't named, such as most elements' outer s, or in no orbital, as between the atoms. Most metals' empty p shells aren't projected on, so their neighbours' counts and shares take in part of that weight.", "The d shell of Gd is wide enough to take in part of the neighbours' states, so its weight in the filled states and at the Fermi level can be too high.", "These states are calculated without spin–orbit coupling, which would split Gd 4f.", "The remaining notes are on the crystal's structure and ground state.", "r²SCAN puts the magnetic metals Cr, Fe and Co too low in energy beside many of their compounds, so one that has been made can seem unstable, most of all where that element is among its competing phases.", "A non-collinear magnetic order, of which none was calculated, may be lower.", "r²SCAN can give a metal moments that are too large, or that the real one lacks, and can choose the wrong order."], "caution": "The crystal's structure or ground state is in some doubt; see the notes after the results.", "structure": {"cell": {"a": 8.746, "c": 12.883}, "sites": [["Gd", "6c", 0, 0, 0.3343], ["Co", "9d", 0.5, 0, 0.5], ["Zn", "6c", 0, 0, 0.1032], ["Zn", "18f", 0.2912, 0, 0], ["Zn", "18h", 0.1646, 0.8354, 0.1817]], "relaxed_in": "r²SCAN", "starting_structure": "a calculated one from the Open Quantum Materials Database"}, "values": {"filled_shells": {"Gd 5d": {"electrons_per_atom": 3.0, "centre_eV": -2.27, "lower_mark_eV": -6.7, "upper_mark_eV": -0.3}, "Gd 4f": {"electrons_per_atom": 7.0, "centre_eV": -5.41, "lower_mark_eV": -5.5, "upper_mark_eV": -5.4}, "Co 3d": {"electrons_per_atom": 8.0, "centre_eV": -2.05, "lower_mark_eV": -3.7, "upper_mark_eV": -0.6}, "Zn 3d": {"electrons_per_atom": 10.0, "centre_eV": -7.53, "lower_mark_eV": -8.1, "upper_mark_eV": -7.0}}, "states_at_the_fermi_level_per_eV_per_atom": 0.39, "mean_states_per_eV_per_atom_in_ranges_from_the_fermi_level": {"−1.5 to 0 eV": 0.6, "−0.3 to 0 eV": 0.43, "0 to 0.3 eV": 0.43, "0 to 1.5 eV": 0.41}, "shares_at_the_fermi_level_percent": {"Co 3d": 37, "Gd 5d": 22, "Zn 3d": 2, "Gd 4f": 1, "the rest": 38}, "states_at_the_fermi_level_per_eV_per_atom_of_its_element": {"Gd 5d": 0.83, "Gd 4f": 0.028, "Co 3d": 0.93, "Zn 3d": 0.011}}, "ground_state": {"method": "r²SCAN", "program": "our DFT code", "energy_above_hull_meV_per_atom": 15, "magnetic_order": "antiferromagnetic"}, "notes_on_the_results": {"notes": ["Within 1.5 eV of the Fermi level the density of states, per eV and atom and averaged over about 0.1 eV, is highest (0.80) at −1.20 eV. Within 1.5 eV of the Fermi level it is lowest (0.35) at +1.05 eV.", "The remaining notes are on the crystal's structure and ground state.", "In its magnetic order, a distortion strains the crystal by up to 0.4% and shifts atoms by up to 0.01 Å, which is averaged out in the structure that is given."]}, "run_times": {"this_property": ["Our DFT code, r²SCAN single point with density of states (38 atoms, 100 k-points, 648-point k-mesh for the density of states, spin-polarised): 14 min on 16 vCPUs (AMD EPYC)."]}}